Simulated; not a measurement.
{"formula": "Ta4Nb3Au2", "space_group": "C2/m", "property": "Mössbauer parameters", "of": {"nucleus": "197Au"}, "method": {"name": "r²SCAN", "program": "dft", "known_error": "Those of linear gold(I) were 11 to 38% too small, and those of square-planar gold(III) up to 1.9 mm/s off, most of all where the measured one is near zero."}, "notes": ["Spin–orbit coupling is left out, which can move the gradients at and beside Ta and Au. In our tests it moved some heavy elements' by next to nothing, and Bi's in Bi₂Se₃ by over half.", "The line was fitted to shifts from −1.47 to +2.45 mm/s, so one outside that range may be further off."], "values": {"sites": {"Au": {"isomer_shift_mm_per_s": null, "quadrupole_splitting_mm_per_s": 1.55, "Vzz_1e21_V_per_m2": 14.4, "asymmetry": 0.31, "Vzz_axis": "along b"}}}, "structure": {"cell": {"a": 10.1, "b": 3.479, "c": 9.545, "beta": 107.11}, "sites": [["Ta", "4i", 0.0059, 0, 0.6658], ["Ta", "4i", 0.3376, 0, 0.1054], ["Nb", "2a", 0, 0, 0], ["Nb", "4i", 0.3365, 0, 0.4488], ["Au", "4i", 0.3284, 0, 0.7718]], "relaxed_in": "r²SCAN", "starting_structure": "a calculated one from the Alexandria database"}, "ground_state": {"method": "r²SCAN", "program": "dft", "energy_above_hull_meV_per_atom": 91, "magnetic_order": "none"}, "notes_on_the_results": {"notes": ["The parameters are for atoms at rest. Velocities are for the γ ray of 77.3 keV. The splitting has the sign of eQVzz, for the ground level's tabulated quadrupole moment Q of +547 mb (Stone, IAEA, INDC(NDS)-0833, 2021).", "At Au the isomer shift comes out as +4.61 mm/s.", "By Löwdin's projections in the DFT code, Au's d orbitals hold 9.43 electrons, and dxy + dx²−y² − (dxz + dyz)/2 − dz² is −0.03, with z along the axis of Vzz. These counts move charge from anions to cations, so they compare only between sites with like neighbours, and to about 0.03 electron. A positive imbalance makes Vzz more positive, but uneven p orbitals, which aren't counted, often outweigh it.", "The isomer shift is against a source in Pt, from the density at the nucleus by a straight line that is fitted to the measured shifts of 12 sites. It misses those by nearly a fifth of their range, so the shift isn't given as a value."]}, "run_times": {"this_property": ["r²SCAN single point with electric field gradients (9 atoms, 2,880 k-points): 87 s on 16 vCPUs (Intel Xeon).", "r²SCAN single point with electric field gradients on a coarser k-mesh as a check (9 atoms, 1,152 k-points): 5.8 min on 4 vCPUs (Intel Xeon).", "r²SCAN single point (9 atoms, 588 k-points): 22 s on 16 vCPUs (Intel Xeon).", "Together these used 52 vCPU-minutes."]}}